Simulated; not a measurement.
{"formula": "Na2PbRhF8", "space_group": "P2/m", "property": "band gap", "method": {"name": "HSE06, without phonons or spin–orbit coupling", "program": "dft", "known_error": "In our one test on a magnet of a 4d or 5d metal HSE06's gap was about 2 eV wider than the measured one, and in 44 magnetic insulators of 3d metals it missed by 0.7 eV on average."}, "notes": ["The least direct gap is taken within one spin.", "Spin–orbit coupling, which is left out, may narrow this gap.", "In our tests on 186 insulators with lead, it took 0.3 eV off the gap in the median, and up to 1.4.", "An atomic sphere holds only a third to three quarters of a 4d or 5d ion's spin.", "Coordinates of k are in the reciprocal axes of the conventional cell.", "The remaining notes are on the crystal's structure and ground state.", "The magnetic orders were compared without spin–orbit coupling, which is strong on Rh, and can change which is lowest.", "r²SCAN can choose the wrong magnetic order, or give one to a crystal that really has none."], "caution": "The crystal's structure or ground state is in some doubt; see the notes after the results.", "values": {"band_gap_eV": 1.57, "gap_type": "indirect", "valence_top_at": "zone-boundary point k = (0.5, 0, −0.5)", "conduction_bottom_at": "zone-boundary point k = (0, 0.5, 0)", "least_direct_gap_eV": 1.63, "least_direct_gap_at": "zone-boundary point k = (0.5, 0, 0)", "band_gap_with_spin_orbit_eV": null, "sizes_of_the_largest_moments_within_atomic_spheres_μB": {"Rh": 0.61}}, "structure": {"cell": {"a": 5.133, "b": 7.378, "c": 9.451, "beta": 93.28}, "sites": [["Na", "2i", 0, 0.2415, 0], ["Na", "2k", 0, 0.259, 0.5], ["Pb", "2m", 0.4924, 0, 0.2834], ["Rh", "2n", 0.4998, 0.5, 0.7575], ["F", "2m", 0.1272, 0, 0.143], ["F", "2m", 0.2415, 0, 0.4717], ["F", "2n", 0.2079, 0.5, 0.1116], ["F", "2n", 0.211, 0.5, 0.6208], ["F", "4o", 0.3347, 0.3109, 0.3467], ["F", "4o", 0.3375, 0.3071, 0.8573]], "relaxed_in": "r²SCAN", "starting_structure": "a calculated one from the Alexandria database"}, "ground_state": {"method": "r²SCAN", "program": "dft", "energy_above_hull_meV_per_atom": 39, "band_gap_eV": 0.21, "band_gap_with_spin_orbit_eV": 0.2, "magnetic_order": "ferromagnetic", "kind_of_order_is_decided_in_this_method": false}, "notes_on_the_results": {"notes": ["Both edges belong to the minority spin.", "HSE06 with spin–orbit coupling isn't set up here for magnets. The change that the coupling makes in r²SCAN would leave a gap of 1.56 eV, but what it does to this partly filled shell there needn't hold in HSE06.", "The remaining notes are on the crystal's structure and ground state.", "The crystal's relaxation began in space group P2/m with 12 atoms in the primitive cell, and didn't keep that symmetry.", "The magnetic order is undecided, since the lowest states are too close to rank with confidence.", "The gap depends on the order: in r²SCAN and on the same k-points, another state, with opposed spins and no net moment, has a gap that is 0.12 eV wider."]}, "run_times": {"this_property": ["HSE06 single point with band energies, 2 runs (24 atoms, 24 k-points, spin-polarised): 36 s (bands at 5 k-points) and 1.9 min (bands at 6 k-points) on 16 vCPUs."]}}